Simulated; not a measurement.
{"title": "Cl₂ breaking its Cl–Cl bond, on bare InAs(110)", "sort": "an etchant's dissociation", "process": "chemical etching, by neutral molecules or atoms in a vacuum, with no ions, light or solvent", "equation": "the surface + Cl₂(g) → Cl (on 1 As) + Cl (on 1 In)", "notation": "A star marks an atom that is bound to the rest of the solid, a dot a dangling bond, and (g) one molecule or atom in the gas.", "surface": "bare InAs(110).", "molecules": ["Cl₂, chlorine"], "series": [{"series": "A molecule breaks one of its bonds on a bare surface (the surface: bare InAs(110))", "what_changes": "the etchant", "here": "Cl₂"}, {"series": "A molecule breaks one of its bonds on a bare surface (the etchant: Cl₂)", "what_changes": "the surface and its site", "here": "bare InAs(110)"}], "method": {"slab": "The slab was cut from the bulk crystal, with 5 atomic layers and a bare, relaxed back. The lowest 2 are held. For this record DFT relaxed all but the 24 held atoms of the slab's 60 (In₃₀As₃₀), in a periodic cell of 12.90 by 12.16 Å at 90° (1.57 nm²) that is 25 Å high. The cell's sides and the held atoms' places were set beforehand, with our DFT code, another plane-wave PAW code.", "dft": "Plane-wave PAW DFT in VASP 6.6.1, with a cutoff of 500 eV, a 2×2 mesh of k-points shifted from Γ by 0.5 and 0.5 of a step, Gaussian smearing of 0.01 eV and a dipole correction. Each gas is one molecule in a box, at the same cutoff. The PAW datasets are VASP's As_GW, As_d, Cl_h and In_d, whose projectors are applied in real space on slabs. Of an element's two, the one with the d shell as valence is for its atoms in the bonds that the search named, those that leave, those bound to N, O or F before the step, and a gas's. Structures were converged on r²SCAN+rVV10's own forces, to 0.03 eV/Å unless a doubt says otherwise, by our optimiser, in which a learned potential only chooses the next point. Each energy is then a single point from a fresh start, with its total moment held at a whole number. Where a closed shell on a slab had orbitals that polarise easily, or a narrow gap, a start with opposed moments was tried too, and a triplet if that won, if the gap was narrow or, in r²SCAN+rVV10, if one atom had filled and empty levels close together. A molecule with a small gap was tried at other total moments. Other methods began from r²SCAN+rVV10's moments, and on a slab kept an open shell's total. The lowest state is given, and that search can miss a lower one. The values in HSE06-D3(BJ), rev-vdW-DF2 and RPBE are such single points on r²SCAN+rVV10's structures, and not those methods' own minima or saddles. RPBE has no dispersion term, so can put a state that dispersion binds, as it does a large adsorbed molecule, far too high. Short launches in RPBE start each run, seed its spins, and print the charges of r²SCAN+rVV10's orbitals, which they then hold still. Their energies and forces, of which VASP can warn, aren't used. HSE06's exact exchange is on VASP's coarser grid (PRECFOCK = Fast), which by an estimate puts about 1% of such cases off by 0.02 to 0.05 eV, or over 10% of a small value.", "search": "Paths were searched with the potential PET-MAD (PET-MAD-S 1.6, learned from r²SCAN without spin), with D3(BJ) added. From 3 choices of reacting atoms it relaxed 80 poses with the bonds half made, tried to climb from 16 of them to saddles, and drove the bonds from 10 other starts, and found 10 paths, repeats included. The choices were of these sorts: with only Cl drawn to In; with Cl drawn to In and Cl to As; with Cl drawn to In and Cl to In. One of the lowest paths was then tried in DFT. A lower path, or another reaction altogether, may exist. Any barrier between the gas and the path's start wasn't searched for in DFT. Beside those counts, a second search from 40 new starts, with another learned potential, offered DFT no further path. The lowest product was sought from poses of the whole gas, and then by 203 relaxations in another learned potential, with the fragments set down at random sites or as in like cases' products. DFT relaxed 2 of the forms that those searches gave. The times that are listed leave out those searches' runs on the potentials.", "zero_point_terms": "They are harmonic, from the vibrations of 9 atoms at and around the reacting bonds, with all the others held. DFT's are from central differences of 0.03 Å, which soften the turning of an X–H, so that a free H₂'s or HF's reads up to about 200i cm⁻¹. "}, "known_errors": ["This sort of step hasn't been checked against measurements. Where 17 saddles from the same search were set against experiments, mostly for small molecules on silicon and metals, r²SCAN+rVV10's energy from the gas was off by 0.38 eV on average (70% of their mean size), and too low in 16. These checks, and any counts of repeated searches, are from calculations in our DFT code, another code. The quickest 26 of 28 steps that were searched afresh in both codes had the same sort of outcome, though in one a search found only a part of the path. Their r²SCAN+rVV10 barriers and other energies differed by a mean 0.018 eV (under 2%), and by at most 0.05 eV but for two reaction energies (0.13 and 0.28 eV), whose searches probably found different products. The other 2 weren't compared.", "In a random 44 steps with a whole barrier, a harder search from another seed moved that by a mean 0.04 eV (3%), and lowered no highest saddle by over 0.05 eV, but in two it found only a barrier 0.3 or 0.5 eV (5 or 48%) higher. Of eight with a partial or stray path, it lowered one by 1.05 eV (75% of those barriers' mean). Of 11 with no barrier, it gave a saddle in one. ", "Energies are electronic ones, extrapolated to no smearing, with no zero-point, thermal or entropy terms and no spin–orbit coupling. They hold for this slab and coverage, and the slab's size wasn't varied for this case."], "reacting_bonds": {"mechanism_searched": "One Cl–Cl bond parts. The halves were drawn towards open atoms of the surface, but are free to end anywhere, or to part further.", "site_and_mechanism": "with Cl drawn to In and Cl to In", "bonds_to_break": ["Cl61–Cl62"], "pairs_that_the_search_drew_together": ["In49–Cl61", "In51–Cl62"]}, "outcome": "No barrier was found along this path. DFT followed it downhill to the reacted state. It starts 0.23 eV below the reactants apart, with the gas's nearest atom 4.0 Å from one of the surface's. The lowest product found is another form of Cl (on 1 As) + Cl (on 1 In).", "values": [{"quantity": "barrier from the path's start to its end", "definition": "No saddle was found, in r²SCAN+rVV10. The other methods didn't test that.", "eV": {"r²SCAN+rVV10": 0.0}}, {"quantity": "reaction energy", "definition": "The energy of the path's end less that of the reactants apart. It's negative where the step releases energy. The product is the minimum in which this path ends, and may not be the lowest.", "eV": {"r²SCAN+rVV10": -2.87, "HSE06-D3(BJ)": -2.87, "rev-vdW-DF2": -2.69, "RPBE": -2.15}, "agreement": "The slab's 3 methods with dispersion agree on the sign, and span 0.18 eV, or 6% of r²SCAN+rVV10's value. RPBE, without dispersion, has the same sign as r²SCAN+rVV10.", "zero_point_term_to_add_eV": {"r²SCAN+rVV10": 0.02}}, {"quantity": "reaction energy to the lowest product found", "definition": "The energy of the same bond's splitting, to the lowest product of a separate search over sites and conformers, which a learned potential proposed and DFT relaxed. No path to that product was calculated. This case's series take this value. In it Cl61 is bonded to In49; Cl62 is bonded to As55.", "eV": {"r²SCAN+rVV10": -3.24, "HSE06-D3(BJ)": -3.26, "rev-vdW-DF2": -3.01, "RPBE": -2.51}, "agreement": "The slab's 3 methods with dispersion agree on the sign, and span 0.25 eV, or 8% of r²SCAN+rVV10's value. RPBE, without dispersion, has the same sign as r²SCAN+rVV10."}], "states": {"about": "All of these are r²SCAN+rVV10's, unless a key names another method. An atom's number is its place in the cell, and a bonded neighbour is any atom within about 1.3 times the sum of the covalent radii, which at a saddle can be a mere contact. Energies count from the surface before the step, with any arriving gas far away. A slab's gap and edges are those of the whole thin slab at its k-points, surface states and underside included, so they aren't the material's own. Those points omit Γ, so they can overstate even the slab's gap, and serve only to compare states. Where a molecule has no bound empty level, its LUMO is a state of its box. The dipole is the whole cell's, and is positive where its positive end is on top. Bader's charges are from VASP's smooth valence density, in basins that critic2 found, and in tests lay up to 0.23 e from those of our DFT code (about 6% of Si's, and 10% of H's). ", "in_order": [{"state": "the surface before the step", "is": "a minimum", "bonded_neighbours_Å": {"In49": "As43 2.60, As55 2.61, As59 2.61", "In51": "As45 2.61, As55 2.61, As57 2.61"}, "bader_charges_e": {"In49": 0.72, "In51": 0.72}, "gap_eV": {"r²SCAN+rVV10": 1.68, "HSE06-D3(BJ)": 1.99}, "band_edges_from_the_vacuum_eV": {"r²SCAN+rVV10": {"highest_filled": -5.4, "lowest_empty": -3.72}, "HSE06-D3(BJ)": {"highest_filled": -5.54, "lowest_empty": -3.55}}, "dipole_e_Å": 0.0}, {"state": "the arriving gas", "is": "a molecule of Cl₂", "lengths_Å": {"Cl61–Cl62": 1.99}, "bonded_neighbours_Å": {"Cl61": "Cl62 1.99", "Cl62": "Cl61 1.99"}, "bader_charges_e": {"Cl61": 0.0, "Cl62": 0.0}, "homo_lumo_gap_eV": {"r²SCAN+rVV10": 3.5, "HSE06-D3(BJ)": 4.8}}, {"state": "the path's start", "is": "no minimum, but the point from which DFT's free relaxation began, as the potential's search placed it", "energy_eV": -0.23, "lengths_Å": {"Cl61–Cl62": 1.99, "In49–Cl61": 4.05, "In51–Cl62": 4.08}}, {"state": "the path's end", "is": "a minimum", "energy_eV": -2.87, "lengths_Å": {"Cl61–Cl62": 3.55, "In49–Cl61": 4.62, "In51–Cl62": 4.77}, "bonded_neighbours_Å": {"In49": "Cl62 2.40, As55 2.65, As59 2.66, As43 2.68", "In51": "As55 2.58, As57 2.61, As45 2.64", "Cl61": "As60 2.19", "Cl62": "In49 2.40"}, "bader_charges_e": {"In49": 0.97, "In51": 0.72, "Cl61": -0.45, "Cl62": -0.65, "sum over the atoms from the gas": -1.1}, "gap_eV": {"r²SCAN+rVV10": 1.63, "HSE06-D3(BJ)": 1.98}, "dipole_e_Å": -0.42, "other_bonds_since_the_reactants": "In49–Cl62 and As60–Cl61 formed"}]}, "structures": {"about": "Positions in Å of the reacting groups and the atoms that hold them, with the vacuum along +z. The minima and saddles are r²SCAN+rVV10's. The slab is periodic in its plane, so two bonded atoms may be printed a cell apart.", "the path's start": "As43 4.30 -1.54 12.72; As45 8.60 -1.55 12.72; In49 4.30 0.42 14.44; In51 8.59 0.42 14.43; As55 6.44 1.73 15.13; As57 10.74 1.71 15.14; As59 2.14 1.71 15.14; As60 2.14 -4.36 15.13; Cl61 5.42 -0.99 18.06; Cl62 7.40 -1.07 18.05", "the path's end": "As43 4.31 -1.46 12.78; As45 8.58 -1.53 12.79; In49 4.37 0.23 14.87; In51 8.58 0.49 14.49; As55 6.46 1.82 15.14; As57 10.78 1.74 15.14; As59 2.19 1.72 15.21; As60 2.09 -4.77 14.64; Cl61 1.88 -3.38 16.33; Cl62 4.74 -1.31 16.68"}, "run_times": ["search for the step's paths with the learned potential PET-MAD and D3(BJ) (62 atoms): 842 s on 16 vCPUs (AMD EPYC).", "starts for a second search with the learned potential PET-MAD and D3(BJ) (62 atoms): 151 s on 8 vCPUs (AMD EPYC).", "searches for saddles and their ends with a learned potential, and not DFT (62 atoms): 24 s on one shared H100.", "r²SCAN+rVV10 relaxation in VASP, with the learned potential PET-MAD choosing the steps, 6 runs (60 to 62 atoms): 636 to 12,029 s each on 32 vCPUs (AMD EPYC, Intel Xeon).", "r²SCAN+rVV10 single point in VASP, after a rough start in RPBE, 8 runs (60 to 62 atoms): 555 to 1,838 s each on 32 vCPUs (AMD EPYC, Intel Xeon).", "r²SCAN+rVV10 relaxation of a molecule in VASP, with the learned potential PET-MAD choosing the steps (2 atoms): 92 s on 8 vCPUs (AMD EPYC).", "r²SCAN+rVV10 single point of a molecule in VASP, after a rough start in RPBE (2 atoms): 130 s on 8 vCPUs (AMD EPYC).", "r²SCAN+rVV10 search for saddles and their ends in VASP, with the learned potential PET-MAD choosing the steps (62 atoms): 5,445 s on 32 vCPUs (AMD EPYC).", "rev-vdW-DF2 single point in VASP, after a rough start in RPBE, 3 runs (60 to 62 atoms): 889 to 1,164 s each on 32 vCPUs (AMD EPYC, Intel Xeon).", "RPBE single point in VASP, after a rough start in RPBE, 3 runs (60 to 62 atoms): 578 to 819 s each on 32 vCPUs (AMD EPYC, Intel Xeon).", "HSE06-D3(BJ) single point in VASP, after a rough start in RPBE, 3 runs (60 to 62 atoms): 3,643 to 7,495 s each on 32 vCPUs (AMD EPYC).", "rev-vdW-DF2 single point of a molecule in VASP, after a rough start in RPBE (2 atoms): 137 s on 8 vCPUs (AMD EPYC).", "RPBE single point of a molecule in VASP, after a rough start in RPBE (2 atoms): 50 s on 8 vCPUs (AMD EPYC).", "HSE06-D3(BJ) single point of a molecule in VASP, after a rough start in RPBE (2 atoms): 31 s on 8 vCPUs (AMD EPYC).", "r²SCAN+rVV10 force constants by finite differences in VASP, 2 runs (60 to 62 atoms): 12,328 to 12,361 s each on 32 vCPUs (AMD EPYC).", "r²SCAN+rVV10 force constants by finite differences in VASP (2 atoms): 271 s on 8 vCPUs (AMD EPYC)."]}